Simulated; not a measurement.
{"material": "ZrRu on ZnSe(001)", "family": "metallic compounds on III–V and II–VI semiconductors", "design": {"semiconductor": "ZnSe", "face": "(001)", "contact": "ZrRu"}, "name": "ZrRu on ZnSe(001)", "semiconductor": "ZnSe", "semiconductor_face": "(001)", "contact": "ZrRu", "contact_structure": "relaxed from COD 1539013", "contact_space_group": "Pm-3m", "spin": "none, so any magnetic order is left out", "terminating_element": null, "segregated_element": null, "method": "Periodic cells of alternating semiconductor and contact, each with two interfaces and its own orientation of the contact, which takes the strain. The learned potential PET-MAD chose each cell's endings and arrangement. Our DFT code then relaxed all but the semiconductor's middle in r²SCAN (PAW, 480 eV). A barrier joins r²SCAN's Fermi level to the bulk's HSE06 band edges through the electrostatic potential in that middle, with spin–orbit coupling in the valence edge. It and the interface energy are means of the cell's two interfaces. The interface energy is against the bulk semiconductor and the strained contact, whose strain energy is the learned potential's, at the chemical potentials given, which are in the middle of any range that is left free, and against the pure element for any added atoms. That with no reservoir has each cell at the potentials that favour it least, of those that the two crystals allow. A relaxation has settled once its forces are under 0.12 eV/Å and the next step promises under 0.03 eV, or once they are under 0.35 eV/Å and two steps have gained under 0.03 eV.", "check_against_measurements": {"summary": "This method failed its comparison with measurements on such contacts. Against 47 published barriers of cleanly laid contacts on III–V crystals, nearly all pure metals and two on an antimony-covered face, it was 0.30 eV off (root mean square), and 0.19 eV too low on average. The difference between two contacts on one crystal was 0.22 eV off, which is worse than the 0.17 eV of predicting none, though the difference between two semiconductors under one metal did beat that. These compounds, the ordered alloys and interface energies are unchecked. So these values are this method's, and aren't known to be a real contact's.", "properties": {}}, "notes": ["every interface is clean and at 0 K; the search lets the outer 3 to 4 Å of each crystal mix, which for a reactive metal can take up most or all of the contact, as that may be only 11 Å thick", "the search is short and can miss the lowest arrangement, and the barriers have no image lowering or band bending", "the k-mesh is shifted to leave out the zone's centre, so states at a band's very edge aren't sampled; a negative barrier means that the Fermi level lies in the band, and its size is rough", "VASP supplied the band edges' small steps from the k-mesh to the true extrema, and the spin–orbit shift", "the comparison with measurements above has no II–VI crystal; in a separate one, electron barriers on ZnS, ZnTe and CdTe were nearly 0.4 eV too low"], "caution": "Some of these results are doubtful; see the notes after them.", "electron_barrier_eV": 0.66, "hole_barrier_eV": 1.63, "hse06_band_gap_eV": 2.29, "interface_energy_J_per_m2": 0.53, "interface_energy_with_no_reservoir_J_per_m2": 1.49, "values_are": "means over the cells", "cells_without_a_result": 0, "barrier_standard_error_eV": 0.11, "barrier_standard_error_is": "from these cells' scatter", "chemical_potentials_against_the_elements_eV": {"Zn": -0.85, "Se": -0.85, "Zr": -0.73, "Ru": -0.73}, "cells": [{"contact_face": "(100)", "contact_strains_percent": [-2.8, -2.8], "area_angstrom2": 80.3, "formula": "Ru32Se48Zn40Zr39", "electron_barrier_eV": 0.39, "hole_barrier_eV": 1.9, "interface_energy_J_per_m2": 0.21, "rough_electron_barriers_at_the_semiconductors_upper_and_lower_faces_from_the_field_in_its_middle_eV": [0.15, 0.64], "k_mesh": [4, 4, 1], "largest_force_eV_per_angstrom": 0.096, "relaxation_settled": true, "thickest_mixed_layer_angstrom": 0.0, "contact_atoms": 71, "contact_atoms_over_3.6_angstrom_from_the_semiconductors": 48, "structure_from_the_learned_potential": {"lattice_angstrom": [[4.007, 8.015, 0.0], [-8.015, 4.007, 0.0], [-3.015, 4.006, 40.806]], "species": ["Ru", "Ru", "Ru", "Ru", "Ru", "Ru", "Ru", "Ru", "Se", "Zr", "Zr", "Zr", "Zr", "Zr", "Zr", "Zr", "Se", "Se", "Se", "Se", "Se", "Zn", "Zn", "Zn", "Zn", "Zn", "Se", "Se", "Se", "Se", "Se", "Zn", "Zn", "Zn", "Zn", "Zn", "Se", "Se", "Se", "Se", "Se", "Zn", "Zn", "Zn", "Zn", "Zn", "Se", "Se", "Se", "Se", "Se", "Zn", "Zn", "Zn", "Zn", "Zn", "Se", "Se", "Se", "Se", "Se", "Zn", "Zn", "Zn", "Zn", "Zn", "Se", "Se", "Se", "Se", "Se", "Zn", "Zn", "Zn", "Zn", "Zn", "Se", "Se", "Se", "Se", "Se", "Zn", "Zn", "Zn", "Zn", "Zn", "Se", "Se", "Se", "Se", "Se", "Zn", "Zn", "Zn", "Zn", "Zn", "Se", "Se", "Se", "Se", "Se", "Se", "Se", "Zr", "Zr", "Zr", "Zr", "Zr", "Zr", "Zr", "Zr", "Ru", "Ru", "Ru", "Ru", "Ru", "Ru", "Ru", "Ru", "Zr", "Zr", "Zr", "Zr", "Zr", "Zr", "Zr", "Zr", "Ru", "Ru", "Ru", "Ru", "Ru", "Ru", "Ru", "Ru", "Zr", "Zr", "Zr", "Zr", "Zr", "Zr", "Zr", "Zr", "Ru", "Ru", "Ru", "Ru", "Ru", "Ru", "Ru", "Ru", "Zr", "Zr", "Zr", "Zr", "Zr", "Zr", "Zr", "Zr"], "cartesian_positions_angstrom": [[-3.981, 9.034, -15.384], [-0.012, 6.988, -15.385], [-3.003, 6.027, -15.349], [-0.992, 9.994, -15.346], [1.016, 4.042, -15.206], [3.007, 7.974, -15.208], [-2.026, 3.006, -15.194], [-5.973, 5.002, -15.192], [-1.999, 8.01, -13.907], [0.004, 2.0, -13.717], [-1.048, 5.228, -13.638], [-2.942, 10.793, -13.636], [-4.704, 7.184, -13.557], [0.707, 8.831, -13.551], [2.013, 6.006, -13.554], [-4.001, 4.002, -13.538], [-4.139, 9.626, -11.443], [0.145, 6.408, -11.449], [-3.914, 5.793, -11.371], [-4.095, 2.218, -11.371], [-0.002, 2.032, -11.156], [-2.079, 9.981, -9.942], [-1.922, 6.05, -9.944], [-5.93, 5.962, -9.879], [-2.084, 2.056, -9.872], [2.006, 6.01, -9.861], [-2.0, 8.014, -8.529], [-5.996, 7.994, -8.515], [-6.036, 3.955, -8.521], [-1.978, 4.065, -8.516], [1.996, 8.037, -8.517], [-4.007, 4.01, -7.096], [-4.006, 8.015, -7.073], [0.006, 8.016, -7.073], [3.996, 8.022, -7.072], [0.016, 4.002, -7.072], [0.004, 10.024, -5.689], [-4.011, 6.007, -5.688], [-4.007, 10.02, -5.683], [0.0, 2.005, -5.677], [0.001, 6.011, -5.683], [2.004, 6.011, -4.25], [-2.004, 2.004, -4.25], [-2.004, 6.011, -4.25], [-2.004, 10.018, -4.25], [-6.011, 6.011, -4.25], [2.004, 8.014, -2.834], [-2.004, 4.007, -2.834], [-2.004, 8.014, -2.834], [-6.011, 4.007, -2.834], [-6.011, 8.014, -2.834], [-4.007, 8.014, -1.417], [0.0, 0.0, -1.417], [0.0, 4.007, -1.417], [0.0, 8.014, -1.417], [-4.007, 4.007, -1.417], [-4.007, 10.018, 0.0], [0.0, 2.004, 0.0], [0.0, 6.011, 0.0], [0.0, 10.018, 0.0], [-4.007, 6.011, 0.0], [-2.004, 6.011, 1.417], [-2.004, 10.018, 1.417], [-6.011, 6.011, 1.417], [2.004, 6.011, 1.417], [-2.004, 2.004, 1.417], [-2.004, 8.014, 2.834], [-6.011, 4.007, 2.834], [-6.011, 8.014, 2.834], [2.004, 8.014, 2.834], [-2.004, 4.007, 2.834], [0.0, 4.007, 4.25], [0.0, 8.014, 4.25], [-4.007, 4.007, 4.25], [-4.007, 8.014, 4.25], [0.0, 0.0, 4.25], [-0.027, 6.025, 5.698], [-0.059, 10.01, 5.688], [-3.954, 6.018, 5.688], [-3.987, 10.002, 5.697], [-0.003, 2.004, 5.669], [-2.044, 1.964, 7.006], [-5.977, 6.05, 7.007], [2.0, 6.009, 7.038], [-1.994, 6.087, 7.16], [-2.02, 9.94, 7.159], [-1.951, 3.952, 8.458], [-6.07, 4.059, 8.457], [1.984, 8.005, 8.476], [-6.001, 8.02, 8.479], [-2.009, 8.012, 8.77], [-4.012, 4.003, 9.618], [0.047, 3.81, 9.88], [-0.059, 0.196, 9.877], [0.126, 7.659, 10.04], [-4.146, 8.376, 10.044], [-0.108, 5.588, 11.457], [-3.892, 10.442, 11.455], [-0.001, 2.0, 11.673], [-4.01, 4.009, 11.962], [-4.975, 7.221, 12.059], [0.959, 8.809, 12.052], [-2.008, 8.014, 12.816], [-6.069, 5.091, 13.654], [-1.959, 2.923, 13.656], [0.927, 3.932, 13.696], [3.07, 8.091, 13.684], [-0.856, 10.156, 13.834], [-3.161, 5.872, 13.837], [0.114, 6.934, 13.891], [-4.127, 9.094, 13.893], [-1.014, 4.986, 15.489], [-2.998, 11.04, 15.486], [-2.007, 8.012, 15.51], [-0.001, 2.002, 15.49], [1.998, 6.007, 15.517], [1.025, 9.037, 15.543], [-5.035, 6.989, 15.547], [-4.01, 4.005, 15.586], [-4.007, 9.018, 17.18], [-3.004, 6.006, 17.181], [-0.005, 7.003, 17.182], [0.992, 4.0, 17.153], [-6.022, 5.003, 17.147], [-1.005, 10.018, 17.176], [-1.993, 3.008, 17.145], [3.014, 8.017, 17.129], [-3.007, 11.017, 18.833], [-2.006, 8.009, 18.838], [1.0, 9.012, 18.839], [2.0, 6.005, 18.831], [-5.014, 7.009, 18.852], [-4.009, 4.004, 18.857], [-1.003, 5.004, 18.846], [-0.001, 2.002, 18.834], [-4.008, 9.011, 20.492], [-3.007, 6.006, 20.513], [-0.001, 7.007, 20.5], [1.002, 4.003, 20.502], [-6.009, 5.008, 20.494], [-1.001, 10.016, 20.498], [-2.003, 3.005, 20.485], [3.006, 8.012, 20.45], [-3.006, 11.017, 22.137], [-2.008, 8.003, 22.172], [0.999, 9.012, 22.139], [2.0, 6.004, 22.144], [-5.007, 7.004, 22.183], [-4.007, 4.011, 22.18], [-1.007, 5.009, 22.18], [0.0, 2.003, 22.142], [-4.005, 8.988, 23.806], [-3.006, 6.009, 23.856], [-0.023, 6.997, 23.831], [1.001, 4.004, 23.86], [-5.991, 5.018, 23.832], [-1.004, 10.015, 23.832], [-2.007, 3.028, 23.806], [3.004, 8.012, 23.716]]}, "structure_relaxed_in_r2scan": {"lattice_angstrom": [[4.007, 8.015, 0.0], [-8.015, 4.007, 0.0], [-3.009, 4.024, 40.777]], "species": ["Ru", "Ru", "Ru", "Ru", "Ru", "Ru", "Ru", "Ru", "Se", "Zr", "Zr", "Zr", "Zr", "Zr", "Zr", "Zr", "Se", "Se", "Se", "Se", "Se", "Zn", "Zn", "Zn", "Zn", "Zn", "Se", "Se", "Se", "Se", "Se", "Zn", "Zn", "Zn", "Zn", "Zn", "Se", "Se", "Se", "Se", "Se", "Zn", "Zn", "Zn", "Zn", "Zn", "Se", "Se", "Se", "Se", "Se", "Zn", "Zn", "Zn", "Zn", "Zn", "Se", "Se", "Se", "Se", "Se", "Zn", "Zn", "Zn", "Zn", "Zn", "Se", "Se", "Se", "Se", "Se", "Zn", "Zn", "Zn", "Zn", "Zn", "Se", "Se", "Se", "Se", "Se", "Zn", "Zn", "Zn", "Zn", "Zn", "Se", "Se", "Se", "Se", "Se", "Zn", "Zn", "Zn", "Zn", "Zn", "Se", "Se", "Se", "Se", "Se", "Se", "Se", "Zr", "Zr", "Zr", "Zr", "Zr", "Zr", "Zr", "Zr", "Ru", "Ru", "Ru", "Ru", "Ru", "Ru", "Ru", "Ru", "Zr", "Zr", "Zr", "Zr", "Zr", "Zr", "Zr", "Zr", "Ru", "Ru", "Ru", "Ru", "Ru", "Ru", "Ru", "Ru", "Zr", "Zr", "Zr", "Zr", "Zr", "Zr", "Zr", "Zr", "Ru", "Ru", "Ru", "Ru", "Ru", "Ru", "Ru", "Ru", "Zr", "Zr", "Zr", "Zr", "Zr", "Zr", "Zr", "Zr"], "cartesian_positions_angstrom": [[-4.032, 9.047, -15.456], [0.029, 6.947, -15.456], [-3.045, 5.97, -15.43], [-0.957, 10.022, -15.429], [1.018, 4.013, -15.228], [2.993, 7.972, -15.223], [-2.014, 3.004, -15.204], [-5.995, 4.975, -15.207], [-2.007, 7.998, -12.89], [0.001, 1.986, -13.715], [-1.113, 5.42, -13.685], [-2.883, 10.571, -13.685], [-4.526, 7.194, -13.622], [0.517, 8.796, -13.615], [2.009, 5.996, -13.602], [-4.004, 3.99, -13.588], [-4.211, 9.882, -11.373], [0.215, 6.16, -11.38], [-4.049, 5.749, -11.355], [-3.97, 2.241, -11.355], [-0.003, 2.034, -11.139], [-2.045, 9.972, -10.058], [-1.963, 6.056, -10.066], [-5.998, 5.922, -9.85], [-2.022, 2.089, -9.846], [2.004, 6.008, -9.747], [-2.004, 8.012, -8.572], [-5.988, 7.964, -8.453], [-6.03, 3.906, -8.488], [-1.987, 4.109, -8.489], [1.982, 8.062, -8.455], [-4.008, 4.008, -7.101], [-3.971, 8.005, -7.086], [-0.035, 8.023, -7.087], [4.004, 8.012, -7.068], [0.002, 4.01, -7.07], [-0.003, 10.024, -5.663], [-4.004, 6.005, -5.662], [-4.004, 10.007, -5.66], [-0.0, 2.004, -5.655], [-0.003, 6.022, -5.66], [2.004, 6.011, -4.25], [-2.004, 2.004, -4.25], [-2.004, 6.011, -4.25], [-2.004, 10.018, -4.25], [-6.011, 6.011, -4.25], [2.004, 8.014, -2.834], [-2.004, 4.007, -2.834], [-2.004, 8.014, -2.834], [-6.011, 4.007, -2.834], [-6.011, 8.014, -2.834], [-4.007, 8.014, -1.417], [0.0, 0.0, -1.417], [0.0, 4.007, -1.417], [0.0, 8.014, -1.417], [-4.007, 4.007, -1.417], [-4.007, 10.018, 0.0], [0.0, 2.004, 0.0], [0.0, 6.011, 0.0], [0.0, 10.018, 0.0], [-4.007, 6.011, 0.0], [-2.004, 6.011, 1.417], [-2.004, 10.018, 1.417], [-6.011, 6.011, 1.417], [2.004, 6.011, 1.417], [-2.004, 2.004, 1.417], [-2.004, 8.014, 2.834], [-6.011, 4.007, 2.834], [-6.011, 8.014, 2.834], [2.004, 8.014, 2.834], [-2.004, 4.007, 2.834], [0.0, 4.007, 4.25], [0.0, 8.014, 4.25], [-4.007, 4.007, 4.25], [-4.007, 8.014, 4.25], [0.0, 0.0, 4.25], [-0.026, 6.027, 5.68], [-0.061, 10.014, 5.672], [-3.946, 6.015, 5.672], [-3.981, 10.002, 5.68], [0.0, 2.004, 5.649], [-2.043, 1.981, 7.001], [-5.971, 6.033, 7.001], [2.004, 6.01, 7.037], [-1.987, 6.09, 7.174], [-2.02, 9.938, 7.174], [-1.941, 3.954, 8.453], [-6.074, 4.06, 8.453], [1.998, 8.019, 8.44], [-6.006, 8.009, 8.441], [-2.004, 8.014, 8.747], [-4.008, 4.008, 9.629], [0.074, 3.78, 9.911], [-0.075, 0.226, 9.911], [0.156, 7.653, 10.036], [-4.164, 8.378, 10.038], [-0.081, 5.608, 11.407], [-3.92, 10.422, 11.407], [-0.001, 2.004, 11.694], [-4.006, 4.011, 11.974], [-4.984, 7.203, 12.044], [0.975, 8.828, 12.04], [-2.003, 8.015, 12.808], [-6.043, 5.105, 13.675], [-1.976, 2.911, 13.673], [0.93, 3.946, 13.677], [3.072, 8.076, 13.679], [-0.864, 10.154, 13.798], [-3.143, 5.878, 13.806], [0.129, 6.937, 13.85], [-4.137, 9.092, 13.851], [-1.018, 4.981, 15.446], [-2.993, 11.049, 15.446], [-2.004, 8.014, 15.482], [-0.001, 2.002, 15.464], [2.004, 6.012, 15.475], [1.026, 9.023, 15.506], [-5.034, 7.007, 15.507], [-4.008, 4.008, 15.521], [-4.014, 9.023, 17.124], [-3.004, 6.003, 17.117], [0.004, 7.005, 17.124], [0.99, 4.0, 17.091], [-6.023, 5.009, 17.1], [-1.004, 10.026, 17.11], [-1.992, 3.006, 17.099], [3.015, 8.022, 17.098], [-3.009, 11.022, 18.793], [-2.006, 8.013, 18.781], [1.003, 9.013, 18.796], [2.003, 6.012, 18.794], [-5.008, 7.012, 18.801], [-4.007, 4.009, 18.808], [-1.005, 5.009, 18.798], [-0.001, 2.001, 18.796], [-4.011, 9.016, 20.442], [-3.008, 6.009, 20.457], [0.002, 7.012, 20.445], [1.001, 4.006, 20.44], [-6.011, 5.011, 20.444], [-1.001, 10.019, 20.437], [-2.004, 3.004, 20.441], [3.005, 8.015, 20.448], [-3.005, 11.021, 22.096], [-2.007, 8.006, 22.11], [1.0, 9.014, 22.099], [2.001, 6.007, 22.1], [-5.006, 7.007, 22.126], [-4.005, 4.014, 22.123], [-1.008, 5.014, 22.123], [0.001, 2.006, 22.103], [-4.003, 8.986, 23.779], [-3.007, 6.01, 23.852], [-0.029, 7.001, 23.796], [1.001, 4.007, 23.801], [-5.985, 5.021, 23.798], [-1.003, 10.018, 23.78], [-2.009, 3.035, 23.781], [3.003, 8.013, 23.78]]}}, {"contact_face": "(111)", "contact_strains_percent": [4.3, 0.4], "area_angstrom2": 96.3, "formula": "Ru30Se56Zn47Zr34", "electron_barrier_eV": 0.85, "hole_barrier_eV": 1.44, "interface_energy_J_per_m2": 0.67, "rough_electron_barriers_at_the_semiconductors_upper_and_lower_faces_from_the_field_in_its_middle_eV": [0.68, 1.02], "k_mesh": [4, 2, 1], "largest_force_eV_per_angstrom": 0.098, "relaxation_settled": true, "thickest_mixed_layer_angstrom": 1.8, "contact_atoms": 64, "contact_atoms_over_3.6_angstrom_from_the_semiconductors": 36, "structure_from_the_learned_potential": {"lattice_angstrom": [[-8.015, 0.0, 0.0], [-4.007, -12.022, 0.0], [-0.777, 1.831, 36.725]], "species": ["Ru", "Ru", "Ru", "Ru", "Ru", "Zr", "Zr", "Zr", "Zr", "Zr", "Ru", "Ru", "Ru", "Ru", "Ru", "Zn", "Zr", "Zr", "Zr", "Zr", "Se", "Zr", "Se", "Se", "Se", "Se", "Se", "Zn", "Zn", "Zn", "Zn", "Se", "Se", "Se", "Se", "Se", "Se", "Zn", "Zn", "Zn", "Zn", "Zn", "Zn", "Se", "Se", "Se", "Se", "Se", "Se", "Zn", "Zn", "Zn", "Zn", "Zn", "Zn", "Se", "Se", "Se", "Se", "Se", "Se", "Zn", "Zn", "Zn", "Zn", "Zn", "Zn", "Se", "Se", "Se", "Se", "Se", "Se", "Zn", "Zn", "Zn", "Zn", "Zn", "Zn", "Se", "Se", "Se", "Se", "Se", "Se", "Zn", "Zn", "Zn", "Zn", "Zn", "Zn", "Se", "Se", "Se", "Se", "Se", "Se", "Zn", "Zn", "Zn", "Zn", "Zn", "Zn", "Se", "Se", "Se", "Se", "Se", "Se", "Zn", "Zn", "Zn", "Zn", "Zn", "Zn", "Se", "Se", "Se", "Se", "Se", "Se", "Se", "Zr", "Zr", "Zr", "Zr", "Se", "Ru", "Ru", "Ru", "Ru", "Ru", "Zr", "Zr", "Zr", "Zr", "Zr", "Ru", "Ru", "Ru", "Ru", "Ru", "Zr", "Zr", "Zr", "Zr", "Zr", "Ru", "Ru", "Ru", "Ru", "Ru", "Zr", "Zr", "Zr", "Zr", "Zr", "Ru", "Ru", "Ru", "Ru", "Ru", "Zr", "Zr", "Zr", "Zr", "Zr"], "cartesian_positions_angstrom": [[-5.48, -9.866, -15.536], [-9.489, -7.487, -15.391], [-5.424, -0.211, -15.317], [-5.518, -5.037, -15.369], [-1.477, -2.67, -15.316], [-10.874, -9.837, -14.521], [-6.798, -7.467, -14.507], [-2.86, -5.104, -14.484], [-2.774, -0.253, -14.398], [-6.823, -2.571, -14.386], [-4.185, -2.743, -13.678], [-8.087, -0.228, -13.623], [-4.226, -7.406, -13.673], [-8.247, -5.11, -13.658], [-8.114, -9.794, -13.652], [-5.462, -9.931, -13.139], [-5.46, -0.005, -12.61], [-9.514, -7.568, -12.656], [-1.549, -2.905, -12.609], [-5.57, -4.821, -12.605], [-7.348, -1.804, -11.661], [-6.023, -8.001, -11.314], [-3.775, -6.438, -11.341], [-3.665, -1.608, -11.439], [-7.812, -5.944, -11.253], [-8.266, -9.78, -11.136], [-4.328, -10.313, -11.015], [-5.624, -1.956, -9.732], [-10.287, -9.977, -9.681], [-9.873, -5.971, -9.614], [-6.147, -10.24, -9.318], [-5.863, -4.082, -8.737], [-1.91, -3.826, -8.723], [-6.05, -7.954, -8.523], [-6.034, 0.015, -8.386], [-2.113, -0.33, -8.413], [-10.052, -7.999, -8.351], [-7.909, -3.964, -7.3], [-3.912, -3.978, -7.252], [-0.135, -0.064, -7.04], [-4.081, -7.973, -6.989], [-7.998, -7.981, -6.991], [-7.993, -12.05, -6.955], [-8.001, -5.929, -5.712], [-8.0, -2.07, -5.677], [-4.008, -5.938, -5.692], [-4.017, -2.075, -5.649], [-8.014, -10.004, -5.637], [-4.021, -10.031, -5.676], [-6.011, -10.018, -4.25], [-6.011, -6.011, -4.25], [-10.018, -10.018, -4.25], [-2.004, -6.011, -4.25], [-2.004, -2.004, -4.25], [-6.011, -2.004, -4.25], [-6.011, -8.014, -2.834], [-6.011, -4.007, -2.834], [-10.018, -8.014, -2.834], [-2.004, -4.007, -2.834], [-2.004, 0.0, -2.834], [-6.011, 0.0, -2.834], [0.0, 0.0, -1.417], [-4.007, -8.014, -1.417], [-4.007, 0.0, -1.417], [-8.014, -8.014, -1.417], [-8.014, -4.007, -1.417], [-4.007, -4.007, -1.417], [-4.007, -10.018, 0.0], [-4.007, -6.011, 0.0], [-8.014, -10.018, 0.0], [-8.014, -6.011, 0.0], [-8.014, -2.004, 0.0], [-4.007, -2.004, 0.0], [-6.011, -2.004, 1.417], [-10.018, -10.018, 1.417], [-2.004, -2.004, 1.417], [-6.011, -10.018, 1.417], [-6.011, -6.011, 1.417], [-2.004, -6.011, 1.417], [-6.011, 0.0, 2.834], [-10.018, -8.014, 2.834], [-2.004, 0.0, 2.834], [-6.011, -8.014, 2.834], [-6.011, -4.007, 2.834], [-2.004, -4.007, 2.834], [-4.007, -4.007, 4.25], [-4.007, 0.0, 4.25], [-8.014, -4.007, 4.25], [0.0, 0.0, 4.25], [-4.007, -8.014, 4.25], [-8.014, -8.014, 4.25], [-3.999, -2.006, 5.635], [-8.031, -10.013, 5.692], [-8.004, -2.0, 5.629], [-4.011, -10.012, 5.722], [-4.007, -6.018, 5.723], [-8.029, -6.018, 5.691], [-1.99, -2.026, 6.992], [-6.005, -1.981, 6.998], [-6.037, -6.028, 7.114], [-6.04, -10.006, 7.116], [-10.012, -9.959, 7.136], [-10.007, -6.075, 7.139], [-1.996, -0.088, 8.453], [-5.996, -3.926, 8.447], [-1.929, -3.97, 8.47], [-5.964, -0.034, 8.478], [-6.106, -8.018, 8.577], [-10.037, -8.019, 8.674], [-3.949, -3.998, 9.782], [-11.986, -12.006, 9.811], [-7.966, -3.863, 9.877], [-3.975, -0.134, 9.865], [-4.125, -8.014, 10.038], [-8.011, -8.034, 10.169], [-4.3, -5.832, 11.246], [-4.373, -10.178, 11.289], [-7.939, -5.666, 11.463], [-7.95, -10.375, 11.457], [-7.954, -1.842, 11.525], [-4.012, -2.194, 11.544], [-9.967, -8.047, 12.356], [-10.278, -10.626, 12.912], [-2.221, -5.47, 12.93], [-2.095, -0.747, 12.927], [-6.094, -3.434, 12.914], [-6.063, -7.836, 13.387], [-7.528, -10.695, 13.98], [-7.469, -0.888, 13.964], [-3.425, -3.2, 13.976], [-7.394, -5.649, 14.016], [-3.636, -8.025, 14.203], [-8.796, -8.087, 14.743], [-4.915, -10.386, 14.723], [-4.804, -0.865, 14.771], [-4.792, -5.656, 14.836], [-8.79, -3.194, 14.814], [-2.119, -5.617, 15.702], [-10.204, -10.467, 15.69], [-6.146, -3.271, 15.685], [-2.131, -0.822, 15.707], [-6.212, -8.026, 15.832], [-7.528, -10.471, 16.668], [-3.488, -8.059, 16.699], [-7.509, -5.631, 16.695], [-3.49, -3.216, 16.663], [-7.517, -0.791, 16.639], [-8.867, -8.057, 17.582], [-4.841, -5.629, 17.588], [-8.853, -3.214, 17.568], [-4.855, -0.827, 17.569], [-4.873, -10.447, 17.576], [-2.191, -0.806, 18.533], [-10.221, -10.455, 18.528], [-6.205, -8.066, 18.545], [-2.192, -5.624, 18.526], [-6.208, -3.198, 18.519], [-7.558, -10.468, 19.512], [-3.543, -8.05, 19.485], [-7.564, -5.618, 19.471], [-3.557, -3.218, 19.489], [-7.561, -0.799, 19.495], [-8.91, -3.195, 20.391], [-4.905, -0.818, 20.401], [-4.886, -10.457, 20.452], [-8.907, -8.053, 20.364], [-4.91, -5.618, 20.353]]}, "structure_relaxed_in_r2scan": {"lattice_angstrom": [[-8.015, 0.0, 0.0], [-4.007, -12.022, 0.0], [-0.972, 1.945, 36.778]], "species": ["Ru", "Ru", "Ru", "Ru", "Ru", "Zr", "Zr", "Zr", "Zr", "Zr", "Ru", "Ru", "Ru", "Ru", "Ru", "Zn", "Zr", "Zr", "Zr", "Zr", "Se", "Zr", "Se", "Se", "Se", "Se", "Se", "Zn", "Zn", "Zn", "Zn", "Se", "Se", "Se", "Se", "Se", "Se", "Zn", "Zn", "Zn", "Zn", "Zn", "Zn", "Se", "Se", "Se", "Se", "Se", "Se", "Zn", "Zn", "Zn", "Zn", "Zn", "Zn", "Se", "Se", "Se", "Se", "Se", "Se", "Zn", "Zn", "Zn", "Zn", "Zn", "Zn", "Se", "Se", "Se", "Se", "Se", "Se", "Zn", "Zn", "Zn", "Zn", "Zn", "Zn", "Se", "Se", "Se", "Se", "Se", "Se", "Zn", "Zn", "Zn", "Zn", "Zn", "Zn", "Se", "Se", "Se", "Se", "Se", "Se", "Zn", "Zn", "Zn", "Zn", "Zn", "Zn", "Se", "Se", "Se", "Se", "Se", "Se", "Zn", "Zn", "Zn", "Zn", "Zn", "Zn", "Se", "Se", "Se", "Se", "Se", "Se", "Se", "Zr", "Zr", "Zr", "Zr", "Se", "Ru", "Ru", "Ru", "Ru", "Ru", "Zr", "Zr", "Zr", "Zr", "Zr", "Ru", "Ru", "Ru", "Ru", "Ru", "Zr", "Zr", "Zr", "Zr", "Zr", "Ru", "Ru", "Ru", "Ru", "Ru", "Zr", "Zr", "Zr", "Zr", "Zr", "Ru", "Ru", "Ru", "Ru", "Ru", "Zr", "Zr", "Zr", "Zr", "Zr"], "cartesian_positions_angstrom": [[-5.338, -9.954, -15.588], [-9.321, -7.586, -15.476], [-5.251, -0.293, -15.42], [-5.366, -5.16, -15.47], [-1.329, -2.811, -15.399], [-10.772, -9.907, -14.621], [-6.616, -7.596, -14.576], [-2.707, -5.223, -14.571], [-2.63, -0.377, -14.413], [-6.672, -2.71, -14.447], [-4.104, -3.018, -13.731], [-7.971, -0.242, -13.848], [-4.023, -7.527, -13.725], [-8.12, -5.147, -13.72], [-7.965, -9.842, -13.694], [-5.301, -10.131, -13.116], [-5.341, 0.013, -12.724], [-9.396, -7.676, -12.726], [-1.382, -3.04, -12.665], [-5.41, -4.984, -12.668], [-7.295, -1.682, -11.794], [-6.008, -8.123, -11.327], [-3.727, -6.621, -11.336], [-3.514, -1.619, -11.651], [-7.757, -5.985, -11.307], [-8.307, -9.806, -11.169], [-4.421, -10.24, -10.825], [-5.552, -1.917, -9.855], [-10.286, -9.983, -9.651], [-9.828, -5.998, -9.662], [-6.081, -10.17, -9.036], [-5.822, -4.032, -8.788], [-1.882, -3.85, -8.737], [-6.108, -7.859, -8.474], [-6.024, -0.011, -8.399], [-2.131, -0.342, -8.382], [-10.056, -7.992, -8.331], [-7.87, -3.946, -7.344], [-3.891, -3.976, -7.284], [-0.125, -0.092, -7.042], [-4.108, -7.956, -6.994], [-8.036, -7.959, -6.944], [-8.02, -12.071, -6.934], [-7.998, -5.897, -5.692], [-7.995, -2.085, -5.667], [-4.007, -5.927, -5.684], [-4.015, -2.096, -5.632], [-8.019, -10.008, -5.624], [-4.02, -10.034, -5.68], [-6.011, -10.018, -4.25], [-6.011, -6.011, -4.25], [-10.018, -10.018, -4.25], [-2.004, -6.011, -4.25], [-2.004, -2.004, -4.25], [-6.011, -2.004, -4.25], [-6.011, -8.014, -2.834], [-6.011, -4.007, -2.834], [-10.018, -8.014, -2.834], [-2.004, -4.007, -2.834], [-2.004, 0.0, -2.834], [-6.011, 0.0, -2.834], [0.0, 0.0, -1.417], [-4.007, -8.014, -1.417], [-4.007, 0.0, -1.417], [-8.014, -8.014, -1.417], [-8.014, -4.007, -1.417], [-4.007, -4.007, -1.417], [-4.007, -10.018, 0.0], [-4.007, -6.011, 0.0], [-8.014, -10.018, 0.0], [-8.014, -6.011, 0.0], [-8.014, -2.004, 0.0], [-4.007, -2.004, 0.0], [-6.011, -2.004, 1.417], [-10.018, -10.018, 1.417], [-2.004, -2.004, 1.417], [-6.011, -10.018, 1.417], [-6.011, -6.011, 1.417], [-2.004, -6.011, 1.417], [-6.011, 0.0, 2.834], [-10.018, -8.014, 2.834], [-2.004, 0.0, 2.834], [-6.011, -8.014, 2.834], [-6.011, -4.007, 2.834], [-2.004, -4.007, 2.834], [-4.007, -4.007, 4.25], [-4.007, 0.0, 4.25], [-8.014, -4.007, 4.25], [0.0, 0.0, 4.25], [-4.007, -8.014, 4.25], [-8.014, -8.014, 4.25], [-3.998, -2.007, 5.626], [-8.022, -10.012, 5.676], [-8.004, -2.0, 5.626], [-4.004, -10.013, 5.715], [-4.004, -6.017, 5.715], [-8.022, -6.018, 5.676], [-1.994, -2.014, 6.999], [-6.001, -1.994, 7.0], [-6.038, -6.031, 7.117], [-6.037, -10.0, 7.117], [-9.995, -9.946, 7.136], [-9.996, -6.085, 7.136], [-2.002, -0.074, 8.45], [-6.009, -3.936, 8.449], [-1.929, -3.976, 8.451], [-5.936, -0.032, 8.452], [-6.1, -8.015, 8.57], [-10.002, -8.016, 8.669], [-3.942, -4.058, 9.775], [-11.957, -11.97, 9.778], [-7.985, -3.815, 9.903], [-3.978, -0.19, 9.906], [-4.095, -8.017, 10.013], [-7.982, -8.02, 10.212], [-4.344, -5.875, 11.259], [-4.355, -10.156, 11.263], [-7.937, -5.651, 11.455], [-7.942, -10.384, 11.467], [-7.976, -1.759, 11.499], [-3.98, -2.25, 11.495], [-10.025, -8.024, 12.416], [-10.272, -10.611, 12.885], [-2.242, -5.431, 12.885], [-2.141, -0.72, 12.916], [-6.147, -3.325, 12.908], [-6.194, -7.998, 13.408], [-7.5, -10.704, 13.98], [-7.505, -0.84, 13.989], [-3.49, -3.191, 13.986], [-7.498, -5.353, 13.977], [-3.769, -8.031, 14.203], [-8.794, -8.02, 14.734], [-4.923, -10.419, 14.747], [-4.87, -0.842, 14.826], [-4.917, -5.636, 14.738], [-8.87, -3.185, 14.824], [-2.209, -5.608, 15.712], [-10.232, -10.434, 15.719], [-6.207, -3.218, 15.731], [-2.205, -0.806, 15.747], [-6.211, -8.03, 15.897], [-7.566, -10.44, 16.692], [-3.512, -8.027, 16.689], [-7.558, -5.611, 16.68], [-3.566, -3.231, 16.672], [-7.575, -0.789, 16.682], [-8.897, -8.026, 17.586], [-4.903, -5.604, 17.577], [-8.907, -3.21, 17.592], [-4.902, -0.811, 17.604], [-4.899, -10.449, 17.587], [-2.26, -0.814, 18.527], [-10.26, -10.435, 18.521], [-6.253, -8.042, 18.541], [-2.234, -5.622, 18.504], [-6.27, -3.188, 18.517], [-7.608, -10.446, 19.492], [-3.591, -8.015, 19.45], [-7.613, -5.618, 19.45], [-3.612, -3.221, 19.443], [-7.608, -0.813, 19.47], [-8.955, -3.204, 20.373], [-4.96, -0.801, 20.413], [-4.946, -10.471, 20.388], [-8.954, -8.05, 20.35], [-4.949, -5.597, 20.306]]}}, {"contact_face": "(110)", "contact_strains_percent": [6.5, 0.4], "area_angstrom2": 96.3, "formula": "Ru32Se56Zn48Zr37", "electron_barrier_eV": 0.81, "hole_barrier_eV": 1.49, "interface_energy_J_per_m2": 0.62, "rough_electron_barriers_at_the_semiconductors_upper_and_lower_faces_from_the_field_in_its_middle_eV": [0.71, 0.9], "k_mesh": [4, 2, 1], "largest_force_eV_per_angstrom": 0.062, "relaxation_settled": true, "thickest_mixed_layer_angstrom": 2.9, "contact_atoms": 69, "contact_atoms_over_3.6_angstrom_from_the_semiconductors": 34, "structure_from_the_learned_potential": {"lattice_angstrom": [[8.015, 0.0, 0.0], [0.0, 12.022, 0.0], [-3.77, 4.319, 37.977]], "species": ["Zr", "Zr", "Zr", "Zr", "Zr", "Ru", "Ru", "Zr", "Ru", "Ru", "Ru", "Ru", "Zn", "Ru", "Ru", "Se", "Ru", "Ru", "Zr", "Zr", "Zr", "Zr", "Zr", "Zr", "Se", "Se", "Se", "Se", "Se", "Se", "Zn", "Zr", "Zn", "Zn", "Zn", "Zn", "Se", "Se", "Se", "Se", "Se", "Se", "Zn", "Zn", "Zn", "Zn", "Zn", "Zn", "Se", "Se", "Se", "Se", "Se", "Se", "Zn", "Zn", "Zn", "Zn", "Zn", "Zn", "Se", "Se", "Se", "Se", "Se", "Se", "Zn", "Zn", "Zn", "Zn", "Zn", "Zn", "Se", "Se", "Se", "Se", "Se", "Se", "Zn", "Zn", "Zn", "Zn", "Zn", "Zn", "Se", "Se", "Se", "Se", "Se", "Se", "Zn", "Zn", "Zn", "Zn", "Zn", "Zn", "Se", "Se", "Se", "Se", "Se", "Se", "Zn", "Zn", "Zn", "Zn", "Zn", "Zn", "Se", "Se", "Se", "Se", "Se", "Se", "Zn", "Zn", "Zn", "Zn", "Zn", "Se", "Se", "Se", "Se", "Se", "Zr", "Se", "Zr", "Zr", "Zr", "Zr", "Zr", "Ru", "Ru", "Ru", "Ru", "Se", "Zn", "Ru", "Ru", "Ru", "Zr", "Ru", "Ru", "Ru", "Zr", "Zr", "Zr", "Zr", "Zr", "Zr", "Zr", "Zr", "Zr", "Zr", "Zr", "Ru", "Ru", "Ru", "Ru", "Ru", "Ru", "Zr", "Zr", "Zr", "Zr", "Zr", "Zr", "Ru", "Ru", "Ru", "Ru", "Ru", "Ru"], "cartesian_positions_angstrom": [[3.825, 6.05, -15.87], [1.214, 8.011, -15.84], [6.664, 3.964, -15.826], [3.858, -0.018, -15.735], [1.284, 1.954, -15.709], [3.882, 8.983, -15.76], [1.225, 4.978, -15.782], [6.536, 9.967, -15.632], [6.512, 6.953, -15.755], [1.25, 10.999, -15.694], [6.611, 1.011, -15.666], [3.963, 3.02, -15.658], [5.184, 5.073, -13.799], [2.626, 7.106, -13.806], [7.901, 8.823, -13.738], [5.476, 11.639, -13.636], [2.581, 0.979, -13.584], [0.005, 3.06, -13.575], [7.951, 6.104, -13.538], [2.523, 9.877, -13.457], [2.452, 3.989, -13.423], [5.169, 7.942, -13.398], [5.414, 2.233, -13.364], [0.122, 0.007, -13.318], [1.948, 5.992, -11.632], [5.996, 5.952, -11.61], [3.532, 2.436, -11.515], [0.118, 9.892, -11.464], [7.389, 1.779, -11.401], [4.174, 9.499, -11.29], [1.968, 0.519, -11.088], [7.991, 4.252, -10.8], [2.091, 9.749, -9.899], [6.116, 10.137, -9.871], [1.247, 6.089, -9.168], [6.772, 6.164, -9.159], [2.022, 11.903, -8.725], [6.022, 0.171, -8.699], [1.83, 3.778, -8.609], [6.058, 3.907, -8.582], [6.05, 8.222, -8.313], [2.044, 8.057, -8.221], [7.952, 12.034, -7.262], [3.964, 3.941, -7.254], [4.097, 12.029, -7.246], [7.956, 3.915, -7.027], [4.085, 8.024, -6.884], [-0.001, 8.118, -6.861], [3.992, 1.982, -5.746], [4.007, 5.915, -5.703], [4.007, 10.106, -5.658], [0.004, 1.923, -5.667], [-0.004, 5.989, -5.65], [0.008, 10.159, -5.625], [6.011, 10.018, -4.25], [6.011, 2.004, -4.25], [6.011, 6.011, -4.25], [2.004, 10.018, -4.25], [2.004, 2.004, -4.25], [2.004, 6.011, -4.25], [6.011, 12.022, -2.834], [6.011, 4.007, -2.834], [6.011, 8.014, -2.834], [2.004, 12.022, -2.834], [2.004, 4.007, -2.834], [2.004, 8.014, -2.834], [0.0, 8.014, -1.417], [0.0, 0.0, -1.417], [0.0, 4.007, -1.417], [4.007, 8.014, -1.417], [4.007, 0.0, -1.417], [4.007, 4.007, -1.417], [0.0, 10.018, 0.0], [0.0, 2.004, 0.0], [0.0, 6.011, 0.0], [4.007, 10.018, 0.0], [4.007, 2.004, 0.0], [4.007, 6.011, 0.0], [2.004, 6.011, 1.417], [2.004, 10.018, 1.417], [2.004, 2.004, 1.417], [6.011, 6.011, 1.417], [6.011, 10.018, 1.417], [6.011, 2.004, 1.417], [2.004, 8.014, 2.834], [2.004, 12.022, 2.834], [2.004, 4.007, 2.834], [6.011, 8.014, 2.834], [6.011, 12.022, 2.834], [6.011, 4.007, 2.834], [4.007, 4.007, 4.25], [4.007, 8.014, 4.25], [4.007, 0.0, 4.25], [0.0, 4.007, 4.25], [0.0, 8.014, 4.25], [0.0, 0.0, 4.25], [4.028, 6.007, 5.647], [4.0, 10.038, 5.677], [3.972, 1.984, 5.711], [-0.036, 6.017, 5.695], [0.008, 10.012, 5.666], [-0.008, 2.004, 5.685], [2.017, 6.084, 7.012], [6.013, 10.151, 7.056], [5.996, 1.904, 7.084], [5.968, 6.042, 7.115], [1.99, 9.939, 7.096], [1.96, 1.948, 7.135], [2.0, 4.035, 8.445], [2.269, 7.982, 8.468], [5.916, 3.995, 8.49], [5.954, 8.12, 8.532], [6.311, -0.006, 8.557], [1.898, 11.948, 8.655], [0.145, 7.903, 9.409], [4.153, 0.031, 9.404], [7.964, 4.112, 9.722], [3.941, 4.062, 9.946], [5.173, 8.206, 10.855], [7.486, 6.123, 11.139], [4.295, 1.842, 11.152], [3.509, 6.14, 11.26], [0.725, 2.385, 11.356], [0.664, 9.347, 11.417], [1.634, 11.844, 11.498], [4.047, 10.503, 11.567], [0.376, 4.477, 13.129], [5.494, 6.512, 13.14], [2.726, 8.442, 13.133], [5.559, 0.171, 13.194], [2.865, 2.488, 13.313], [5.427, 9.238, 13.323], [0.13, 7.413, 13.358], [0.16, 1.069, 13.384], [2.764, 5.238, 13.494], [5.788, 3.853, 13.462], [7.985, 10.374, 13.551], [6.847, 5.358, 15.422], [4.137, 1.205, 15.425], [4.156, 7.322, 15.45], [1.514, 0.174, 15.359], [1.457, 3.277, 15.48], [1.52, 9.271, 15.48], [6.755, 11.313, 15.521], [4.129, 10.256, 15.46], [6.847, 8.364, 15.47], [6.802, 2.234, 15.412], [1.468, 6.375, 15.47], [4.123, 4.359, 15.562], [0.144, 4.282, 17.69], [0.136, 10.332, 17.731], [5.497, 6.311, 17.737], [2.789, 2.266, 17.712], [5.46, 0.284, 17.711], [2.8, 8.294, 17.743], [2.81, 5.294, 17.75], [2.794, 11.296, 17.719], [0.123, 7.284, 17.75], [5.494, 3.296, 17.698], [0.139, 1.281, 17.687], [5.454, 9.299, 17.728], [6.817, 2.316, 19.94], [6.818, 8.28, 19.962], [4.126, 4.28, 20.006], [1.482, 0.318, 19.964], [4.123, 10.305, 19.938], [1.462, 6.275, 19.986], [1.46, 3.297, 19.989], [1.465, 9.285, 19.948], [6.824, 5.282, 19.986], [4.107, 1.327, 19.969], [6.796, 11.308, 19.909], [4.151, 7.265, 19.968]]}, "structure_relaxed_in_r2scan": {"lattice_angstrom": [[8.015, 0.0, 0.0], [0.0, 12.022, 0.0], [-3.747, 4.337, 37.94]], "species": ["Zr", "Zr", "Zr", "Zr", "Zr", "Ru", "Ru", "Zr", "Ru", "Ru", "Ru", "Ru", "Zn", "Ru", "Ru", "Se", "Ru", "Ru", "Zr", "Zr", "Zr", "Zr", "Zr", "Zr", "Se", "Se", "Se", "Se", "Se", "Se", "Zn", "Zr", "Zn", "Zn", "Zn", "Zn", "Se", "Se", "Se", "Se", "Se", "Se", "Zn", "Zn", "Zn", "Zn", "Zn", "Zn", "Se", "Se", "Se", "Se", "Se", "Se", "Zn", "Zn", "Zn", "Zn", "Zn", "Zn", "Se", "Se", "Se", "Se", "Se", "Se", "Zn", "Zn", "Zn", "Zn", "Zn", "Zn", "Se", "Se", "Se", "Se", "Se", "Se", "Zn", "Zn", "Zn", "Zn", "Zn", "Zn", "Se", "Se", "Se", "Se", "Se", "Se", "Zn", "Zn", "Zn", "Zn", "Zn", "Zn", "Se", "Se", "Se", "Se", "Se", "Se", "Zn", "Zn", "Zn", "Zn", "Zn", "Zn", "Se", "Se", "Se", "Se", "Se", "Se", "Zn", "Zn", "Zn", "Zn", "Zn", "Se", "Se", "Se", "Se", "Se", "Zr", "Se", "Zr", "Zr", "Zr", "Zr", "Zr", "Ru", "Ru", "Ru", "Ru", "Se", "Zn", "Ru", "Ru", "Ru", "Zr", "Ru", "Ru", "Ru", "Zr", "Zr", "Zr", "Zr", "Zr", "Zr", "Zr", "Zr", "Zr", "Zr", "Zr", "Ru", "Ru", "Ru", "Ru", "Ru", "Ru", "Zr", "Zr", "Zr", "Zr", "Zr", "Zr", "Ru", "Ru", "Ru", "Ru", "Ru", "Ru"], "cartesian_positions_angstrom": [[3.832, 6.011, -15.833], [1.196, 7.998, -15.797], [6.615, 3.987, -15.818], [3.836, -0.068, -15.745], [1.245, 1.957, -15.708], [3.856, 8.969, -15.767], [1.207, 4.975, -15.799], [6.518, 9.944, -15.644], [6.507, 6.924, -15.785], [1.227, 10.981, -15.719], [6.61, 1.045, -15.7], [3.936, 2.991, -15.694], [5.179, 5.055, -13.697], [2.663, 7.122, -13.773], [7.759, 8.727, -13.73], [5.515, 11.601, -13.69], [2.545, 0.871, -13.597], [-0.015, 3.197, -13.593], [7.955, 6.107, -13.503], [2.514, 9.876, -13.438], [2.426, 3.995, -13.45], [5.186, 7.954, -13.37], [5.374, 2.175, -13.396], [0.127, 0.016, -13.347], [1.986, 5.976, -11.614], [6.024, 6.0, -11.556], [3.451, 2.365, -11.591], [0.118, 9.892, -11.505], [7.345, 1.824, -11.493], [4.175, 9.518, -11.276], [2.018, 0.373, -11.114], [8.006, 4.284, -10.813], [2.092, 9.752, -9.901], [6.122, 10.124, -9.863], [1.252, 6.094, -9.145], [6.783, 6.138, -9.099], [2.031, 11.914, -8.714], [6.03, 0.166, -8.699], [1.85, 3.773, -8.603], [6.046, 3.875, -8.569], [6.053, 8.214, -8.294], [2.058, 8.069, -8.209], [7.952, 12.032, -7.268], [3.964, 3.973, -7.244], [4.106, 12.035, -7.248], [7.96, 3.897, -7.047], [4.093, 8.034, -6.87], [0.008, 8.124, -6.852], [3.994, 1.996, -5.74], [4.009, 5.931, -5.68], [4.009, 10.116, -5.643], [0.004, 1.919, -5.66], [-0.001, 5.982, -5.651], [0.01, 10.163, -5.613], [6.011, 10.018, -4.25], [6.011, 2.004, -4.25], [6.011, 6.011, -4.25], [2.004, 10.018, -4.25], [2.004, 2.004, -4.25], [2.004, 6.011, -4.25], [6.011, 12.022, -2.834], [6.011, 4.007, -2.834], [6.011, 8.014, -2.834], [2.004, 12.022, -2.834], [2.004, 4.007, -2.834], [2.004, 8.014, -2.834], [0.0, 8.014, -1.417], [0.0, 0.0, -1.417], [0.0, 4.007, -1.417], [4.007, 8.014, -1.417], [4.007, 0.0, -1.417], [4.007, 4.007, -1.417], [0.0, 10.018, 0.0], [0.0, 2.004, 0.0], [0.0, 6.011, 0.0], [4.007, 10.018, 0.0], [4.007, 2.004, 0.0], [4.007, 6.011, 0.0], [2.004, 6.011, 1.417], [2.004, 10.018, 1.417], [2.004, 2.004, 1.417], [6.011, 6.011, 1.417], [6.011, 10.018, 1.417], [6.011, 2.004, 1.417], [2.004, 8.014, 2.834], [2.004, 12.022, 2.834], [2.004, 4.007, 2.834], [6.011, 8.014, 2.834], [6.011, 12.022, 2.834], [6.011, 4.007, 2.834], [4.007, 4.007, 4.25], [4.007, 8.014, 4.25], [4.007, 0.0, 4.25], [0.0, 4.007, 4.25], [0.0, 8.014, 4.25], [0.0, 0.0, 4.25], [4.029, 6.006, 5.64], [4.005, 10.035, 5.664], [3.983, 1.992, 5.701], [-0.043, 6.018, 5.687], [0.011, 10.014, 5.658], [0.004, 2.006, 5.672], [2.011, 6.068, 7.011], [6.013, 10.143, 7.058], [6.01, 1.918, 7.087], [5.966, 6.052, 7.13], [1.998, 9.938, 7.096], [1.97, 1.953, 7.136], [1.998, 4.032, 8.459], [2.266, 7.97, 8.448], [5.94, 4.008, 8.496], [5.929, 8.13, 8.549], [6.319, -0.002, 8.534], [1.913, 11.959, 8.629], [0.137, 7.898, 9.4], [4.168, 0.056, 9.41], [7.975, 4.112, 9.777], [3.95, 4.06, 9.959], [5.135, 8.227, 10.894], [7.466, 6.162, 11.178], [4.328, 1.862, 11.152], [3.513, 6.108, 11.303], [0.68, 2.315, 11.377], [0.727, 9.291, 11.426], [1.62, 11.801, 11.464], [4.057, 10.538, 11.572], [0.383, 4.46, 13.094], [5.491, 6.532, 13.174], [2.745, 8.435, 13.151], [5.558, 0.176, 13.23], [2.797, 2.424, 13.263], [5.358, 9.218, 13.379], [0.15, 7.494, 13.327], [0.061, 1.016, 13.407], [2.736, 5.12, 13.484], [5.821, 3.881, 13.5], [7.914, 10.363, 13.511], [6.871, 5.41, 15.447], [4.142, 1.179, 15.452], [4.16, 7.331, 15.482], [1.506, 0.171, 15.344], [1.453, 3.287, 15.509], [1.52, 9.28, 15.491], [6.763, 11.305, 15.558], [4.121, 10.272, 15.493], [6.857, 8.369, 15.465], [6.819, 2.244, 15.415], [1.488, 6.362, 15.43], [4.11, 4.322, 15.546], [0.139, 4.285, 17.669], [0.137, 10.33, 17.722], [5.481, 6.303, 17.704], [2.781, 2.255, 17.689], [5.465, 0.301, 17.702], [2.798, 8.281, 17.725], [2.805, 5.301, 17.758], [2.791, 11.301, 17.721], [0.126, 7.287, 17.738], [5.475, 3.292, 17.719], [0.131, 1.27, 17.688], [5.463, 9.29, 17.738], [6.814, 2.302, 19.937], [6.81, 8.281, 19.945], [4.123, 4.272, 19.993], [1.469, 0.318, 19.954], [4.137, 10.322, 19.922], [1.457, 6.269, 19.968], [1.456, 3.283, 19.935], [1.465, 9.28, 19.916], [6.807, 5.298, 19.955], [4.107, 1.308, 19.936], [6.804, 11.311, 19.894], [4.15, 7.275, 19.945]]}}, {"contact_face": "(110)", "contact_strains_percent": [6.5, 0.4], "area_angstrom2": 96.3, "formula": "Ru33Se57Zn48Zr37", "electron_barrier_eV": 0.59, "hole_barrier_eV": 1.7, "interface_energy_J_per_m2": 0.63, "k_mesh": [6, 2, 1], "largest_force_eV_per_angstrom": 0.095, "relaxation_settled": true, "thickest_mixed_layer_angstrom": 2.5, "contact_atoms": 70, "contact_atoms_over_3.6_angstrom_from_the_semiconductors": 40, "structure_from_the_learned_potential": {"lattice_angstrom": [[4.007, 4.007, 0.0], [-12.022, 12.022, 0.0], [-1.044, -2.878, 38.092]], "species": ["Zr", "Zr", "Zr", "Zr", "Ru", "Zr", "Zr", "Ru", "Ru", "Ru", "Ru", "Ru", "Se", "Se", "Ru", "Ru", "Ru", "Ru", "Zr", "Zr", "Zr", "Zr", "Zr", "Zr", "Se", "Se", "Se", "Se", "Se", "Se", "Zn", "Zn", "Zn", "Zn", "Zn", "Zn", "Se", "Se", "Se", "Se", "Se", "Se", "Zn", "Zn", "Zn", "Zn", "Zn", "Zn", "Se", "Se", "Se", "Se", "Se", "Se", "Zn", "Zn", "Zn", "Zn", "Zn", "Zn", "Se", "Se", "Se", "Se", "Se", "Se", "Zn", "Zn", "Zn", "Zn", "Zn", "Zn", "Se", "Se", "Se", "Se", "Se", "Se", "Zn", "Zn", "Zn", "Zn", "Zn", "Zn", "Se", "Se", "Se", "Se", "Se", "Se", "Zn", "Zn", "Zn", "Zn", "Zn", "Zn", "Se", "Se", "Se", "Se", "Se", "Se", "Zn", "Zn", "Zn", "Zn", "Zn", "Zn", "Se", "Se", "Se", "Se", "Se", "Se", "Zn", "Zn", "Zn", "Zn", "Zn", "Se", "Se", "Zr", "Se", "Se", "Se", "Zn", "Se", "Zr", "Zr", "Zr", "Zr", "Zr", "Ru", "Ru", "Zr", "Ru", "Ru", "Ru", "Se", "Ru", "Ru", "Ru", "Ru", "Ru", "Zr", "Ru", "Zr", "Zr", "Zr", "Zr", "Zr", "Zr", "Zr", "Zr", "Zr", "Zr", "Zr", "Ru", "Ru", "Ru", "Ru", "Ru", "Ru", "Zr", "Zr", "Zr", "Zr", "Zr", "Zr", "Ru", "Ru", "Ru", "Ru", "Ru", "Ru"], "cartesian_positions_angstrom": [[-0.248, 1.69, -15.806], [-5.548, 12.089, -15.679], [0.37, 6.241, -15.744], [-2.961, 6.864, -15.691], [1.812, 3.692, -15.742], [-8.906, 12.916, -15.656], [-6.282, 7.487, -15.626], [-6.941, 14.967, -15.678], [-1.613, 4.254, -15.7], [-7.65, 10.088, -15.644], [-4.274, 9.532, -15.64], [-0.94, 8.852, -15.645], [1.815, 2.137, -13.726], [-7.496, 11.791, -13.674], [1.859, 6.003, -13.701], [-4.54, 7.244, -13.605], [-1.335, 6.536, -13.476], [-3.907, 11.853, -13.459], [-9.67, 10.113, -13.403], [-2.57, 9.086, -13.317], [-3.31, 4.546, -13.304], [-5.893, 9.579, -13.286], [-0.111, 3.916, -13.283], [3.69, 4.151, -13.222], [0.429, 6.045, -11.648], [-4.509, 6.02, -11.388], [-7.749, 14.243, -11.37], [-4.11, 10.204, -11.323], [-8.013, 9.537, -11.293], [0.02, 2.033, -11.17], [-2.142, 6.962, -11.051], [-9.9, 14.074, -9.941], [-6.095, 10.044, -9.825], [-9.968, 10.052, -9.764], [-2.199, 10.078, -9.659], [-1.859, 2.085, -9.635], [-2.04, 7.901, -8.693], [-2.015, 4.215, -8.643], [-9.931, 12.088, -8.481], [-6.041, 12.026, -8.443], [2.008, 3.995, -8.463], [-6.028, 8.078, -8.4], [-3.934, 3.964, -7.203], [-0.118, 4.029, -7.126], [-3.946, 7.934, -7.098], [-12.0, 12.064, -7.077], [-4.035, 12.008, -7.004], [-8.013, 12.048, -6.989], [-8.022, 10.018, -5.645], [-8.001, 14.068, -5.657], [-4.02, 5.951, -5.704], [-3.997, 9.965, -5.689], [0.001, 2.034, -5.68], [-0.006, 6.029, -5.7], [-2.004, 10.018, -4.25], [-6.011, 10.018, -4.25], [2.004, 6.011, -4.25], [-2.004, 6.011, -4.25], [-6.011, 14.025, -4.25], [2.004, 2.004, -4.25], [-6.011, 8.014, -2.834], [-6.011, 12.022, -2.834], [-2.004, 4.007, -2.834], [-2.004, 8.014, -2.834], [-10.018, 12.022, -2.834], [2.004, 4.007, -2.834], [0.0, 8.014, -1.417], [-4.007, 8.014, -1.417], [4.007, 4.007, -1.417], [0.0, 4.007, -1.417], [-4.007, 12.022, -1.417], [-8.014, 12.022, -1.417], [-4.007, 6.011, 0.0], [-4.007, 10.018, 0.0], [0.0, 2.004, 0.0], [0.0, 6.011, 0.0], [-8.014, 10.018, 0.0], [-8.014, 14.025, 0.0], [2.004, 6.011, 1.417], [-2.004, 6.011, 1.417], [-6.011, 14.025, 1.417], [2.004, 2.004, 1.417], [-2.004, 10.018, 1.417], [-6.011, 10.018, 1.417], [-2.004, 4.007, 2.834], [-2.004, 8.014, 2.834], [-10.018, 12.022, 2.834], [2.004, 4.007, 2.834], [-6.011, 8.014, 2.834], [-6.011, 12.022, 2.834], [4.007, 4.007, 4.25], [0.0, 4.007, 4.25], [-4.007, 12.022, 4.25], [-8.014, 12.022, 4.25], [0.0, 8.014, 4.25], [-4.007, 8.014, 4.25], [0.024, 2.048, 5.746], [0.004, 6.014, 5.728], [-8.014, 10.022, 5.63], [-8.051, 14.041, 5.686], [-4.054, 5.988, 5.685], [-3.994, 9.986, 5.635], [-5.994, 9.869, 6.977], [-10.017, 10.024, 6.987], [-2.067, 6.106, 7.094], [-1.997, 2.068, 7.142], [-2.054, 9.809, 7.126], [2.029, 2.134, 7.185], [-5.852, 11.952, 8.282], [-10.023, 12.015, 8.44], [-6.145, 7.903, 8.426], [2.285, 4.176, 8.683], [-2.093, 4.12, 8.652], [-1.997, 7.92, 8.656], [-7.827, 11.807, 9.478], [0.085, 4.345, 9.502], [-4.133, 7.84, 9.738], [-4.051, 11.879, 9.937], [-2.486, 4.915, 11.006], [0.642, 2.327, 11.167], [-7.833, 13.636, 11.21], [-10.214, 11.96, 11.19], [-8.124, 10.047, 11.221], [-4.435, 9.809, 11.228], [-4.836, 5.809, 11.306], [2.688, 4.725, 11.349], [0.023, 6.078, 11.459], [-2.998, 8.537, 13.2], [2.593, 2.672, 13.29], [-3.839, 4.072, 13.311], [-0.669, 3.391, 13.312], [-6.19, 9.343, 13.319], [-8.376, 12.054, 13.399], [-1.743, 5.984, 13.399], [-6.148, 13.978, 13.399], [0.533, 0.707, 13.408], [1.365, 5.382, 13.474], [-4.972, 6.845, 13.575], [-4.451, 11.946, 13.697], [-1.562, 8.362, 15.58], [-7.706, 14.361, 15.582], [1.009, 3.042, 15.586], [-2.264, 3.701, 15.607], [-8.312, 9.727, 15.613], [-9.708, 12.359, 15.596], [-4.886, 8.968, 15.655], [-3.544, 6.375, 15.629], [-6.887, 6.937, 15.594], [-0.268, 5.719, 15.642], [-0.99, 1.028, 15.648], [-6.386, 11.654, 15.617], [-3.302, 8.681, 17.9], [-3.959, 4.04, 17.898], [-6.636, 9.322, 17.873], [-9.3, 14.7, 17.879], [-9.966, 10.005, 17.895], [-0.616, 3.379, 17.878], [-5.311, 6.665, 17.9], [-1.946, 6.032, 17.903], [-4.642, 11.345, 17.862], [-11.312, 12.709, 17.883], [-7.958, 12.009, 17.884], [1.392, 5.371, 17.876], [-3.644, 6.345, 20.149], [-0.291, 5.701, 20.122], [-6.995, 6.967, 20.15], [-9.619, 12.379, 20.151], [-6.309, 11.656, 20.177], [-0.93, 1.056, 20.092], [-1.652, 8.344, 20.147], [-2.308, 3.694, 20.104], [-4.996, 8.983, 20.146], [-7.598, 14.387, 20.135], [-8.314, 9.65, 20.185], [1.074, 3.053, 20.1]]}, "structure_relaxed_in_r2scan": {"lattice_angstrom": [[4.007, 4.007, 0.0], [-12.022, 12.022, 0.0], [-1.005, -2.891, 38.093]], "species": ["Zr", "Zr", "Zr", "Zr", "Ru", "Zr", "Zr", "Ru", "Ru", "Ru", "Ru", "Ru", "Se", "Se", "Ru", "Ru", "Ru", "Ru", "Zr", "Zr", "Zr", "Zr", "Zr", "Zr", "Se", "Se", "Se", "Se", "Se", "Se", "Zn", "Zn", "Zn", "Zn", "Zn", "Zn", "Se", "Se", "Se", "Se", "Se", "Se", "Zn", "Zn", "Zn", "Zn", "Zn", "Zn", "Se", "Se", "Se", "Se", "Se", "Se", "Zn", "Zn", "Zn", "Zn", "Zn", "Zn", "Se", "Se", "Se", "Se", "Se", "Se", "Zn", "Zn", "Zn", "Zn", "Zn", "Zn", "Se", "Se", "Se", "Se", "Se", "Se", "Zn", "Zn", "Zn", "Zn", "Zn", "Zn", "Se", "Se", "Se", "Se", "Se", "Se", "Zn", "Zn", "Zn", "Zn", "Zn", "Zn", "Se", "Se", "Se", "Se", "Se", "Se", "Zn", "Zn", "Zn", "Zn", "Zn", "Zn", "Se", "Se", "Se", "Se", "Se", "Se", "Zn", "Zn", "Zn", "Zn", "Zn", "Se", "Se", "Zr", "Se", "Se", "Se", "Zn", "Se", "Zr", "Zr", "Zr", "Zr", "Zr", "Ru", "Ru", "Zr", "Ru", "Ru", "Ru", "Se", "Ru", "Ru", "Ru", "Ru", "Ru", "Zr", "Ru", "Zr", "Zr", "Zr", "Zr", "Zr", "Zr", "Zr", "Zr", "Zr", "Zr", "Zr", "Ru", "Ru", "Ru", "Ru", "Ru", "Ru", "Zr", "Zr", "Zr", "Zr", "Zr", "Zr", "Ru", "Ru", "Ru", "Ru", "Ru", "Ru"], "cartesian_positions_angstrom": [[-0.252, 1.688, -15.804], [-5.568, 12.076, -15.702], [0.337, 6.214, -15.741], [-2.974, 6.85, -15.695], [1.797, 3.712, -15.773], [-8.931, 12.881, -15.67], [-6.264, 7.494, -15.638], [-6.922, 14.924, -15.701], [-1.646, 4.246, -15.713], [-7.634, 10.071, -15.666], [-4.274, 9.535, -15.659], [-0.953, 8.843, -15.655], [1.853, 2.179, -13.742], [-7.61, 11.757, -13.666], [1.872, 6.046, -13.691], [-4.524, 7.325, -13.585], [-1.377, 6.512, -13.46], [-3.943, 11.837, -13.441], [-9.807, 10.054, -13.377], [-2.595, 9.126, -13.347], [-3.338, 4.507, -13.332], [-5.924, 9.635, -13.282], [-0.104, 3.898, -13.256], [3.738, 4.186, -13.23], [0.424, 6.015, -11.647], [-4.511, 5.997, -11.415], [-7.785, 14.255, -11.341], [-4.11, 10.226, -11.336], [-8.0, 9.502, -11.282], [0.06, 2.038, -11.143], [-2.169, 6.993, -11.096], [-9.888, 14.071, -9.91], [-6.088, 10.043, -9.843], [-9.964, 10.058, -9.785], [-2.186, 10.071, -9.673], [-1.838, 2.089, -9.637], [-2.046, 7.897, -8.684], [-2.017, 4.21, -8.61], [-9.926, 12.073, -8.453], [-6.032, 12.026, -8.439], [2.007, 4.006, -8.435], [-6.016, 8.075, -8.396], [-3.956, 3.966, -7.209], [-0.118, 4.03, -7.116], [-3.937, 7.928, -7.094], [-11.998, 12.063, -7.074], [-4.025, 12.0, -7.015], [-7.998, 12.039, -6.988], [-8.018, 10.01, -5.636], [-8.0, 14.063, -5.646], [-4.018, 5.949, -5.686], [-3.996, 9.964, -5.676], [0.003, 2.033, -5.663], [-0.008, 6.03, -5.685], [-2.004, 10.018, -4.25], [-6.011, 10.018, -4.25], [2.004, 6.011, -4.25], [-2.004, 6.011, -4.25], [-6.011, 14.025, -4.25], [2.004, 2.004, -4.25], [-6.011, 8.014, -2.834], [-6.011, 12.022, -2.834], [-2.004, 4.007, -2.834], [-2.004, 8.014, -2.834], [-10.018, 12.022, -2.834], [2.004, 4.007, -2.834], [0.0, 8.014, -1.417], [-4.007, 8.014, -1.417], [4.007, 4.007, -1.417], [0.0, 4.007, -1.417], [-4.007, 12.022, -1.417], [-8.014, 12.022, -1.417], [-4.007, 6.011, 0.0], [-4.007, 10.018, 0.0], [0.0, 2.004, 0.0], [0.0, 6.011, 0.0], [-8.014, 10.018, 0.0], [-8.014, 14.025, 0.0], [2.004, 6.011, 1.417], [-2.004, 6.011, 1.417], [-6.011, 14.025, 1.417], [2.004, 2.004, 1.417], [-2.004, 10.018, 1.417], [-6.011, 10.018, 1.417], [-2.004, 4.007, 2.834], [-2.004, 8.014, 2.834], [-10.018, 12.022, 2.834], [2.004, 4.007, 2.834], [-6.011, 8.014, 2.834], [-6.011, 12.022, 2.834], [4.007, 4.007, 4.25], [0.0, 4.007, 4.25], [-4.007, 12.022, 4.25], [-8.014, 12.022, 4.25], [0.0, 8.014, 4.25], [-4.007, 8.014, 4.25], [0.009, 2.051, 5.714], [-0.006, 6.022, 5.711], [-8.024, 10.023, 5.623], [-8.069, 14.042, 5.664], [-4.064, 5.989, 5.677], [-4.004, 9.989, 5.628], [-6.005, 9.898, 6.988], [-10.041, 10.052, 6.984], [-2.074, 6.094, 7.1], [-2.004, 2.085, 7.132], [-2.068, 9.819, 7.139], [2.0, 2.144, 7.176], [-5.892, 11.984, 8.292], [-10.081, 12.03, 8.424], [-6.174, 7.927, 8.418], [2.276, 4.18, 8.63], [-2.102, 4.138, 8.653], [-2.02, 7.924, 8.64], [-7.897, 11.817, 9.46], [0.09, 4.379, 9.484], [-4.162, 7.854, 9.734], [-4.075, 11.911, 9.955], [-2.49, 4.957, 11.033], [0.618, 2.354, 11.163], [-7.914, 13.605, 11.229], [-10.362, 11.898, 11.2], [-8.18, 10.109, 11.254], [-4.438, 9.837, 11.193], [-4.918, 5.793, 11.343], [2.704, 4.744, 11.338], [0.076, 6.146, 11.446], [-2.974, 8.504, 13.147], [2.611, 2.673, 13.289], [-3.84, 4.101, 13.313], [-0.651, 3.368, 13.344], [-6.09, 9.38, 13.33], [-8.143, 12.037, 13.461], [-1.699, 5.929, 13.367], [-6.154, 13.915, 13.374], [0.526, 0.641, 13.446], [1.425, 5.374, 13.454], [-4.949, 6.976, 13.556], [-4.358, 12.019, 13.724], [-1.512, 8.309, 15.592], [-7.714, 14.359, 15.612], [1.034, 3.032, 15.597], [-2.238, 3.695, 15.626], [-8.276, 9.745, 15.652], [-9.692, 12.333, 15.582], [-4.857, 8.962, 15.694], [-3.524, 6.35, 15.614], [-6.833, 6.897, 15.558], [-0.237, 5.715, 15.642], [-0.96, 1.02, 15.665], [-6.346, 11.658, 15.62], [-3.272, 8.658, 17.877], [-3.93, 4.023, 17.887], [-6.613, 9.288, 17.858], [-9.288, 14.674, 17.867], [-9.953, 9.989, 17.878], [-0.588, 3.373, 17.872], [-5.26, 6.631, 17.914], [-1.916, 6.011, 17.911], [-4.601, 11.314, 17.887], [-11.291, 12.696, 17.884], [-7.951, 11.991, 17.875], [1.405, 5.357, 17.89], [-3.62, 6.329, 20.16], [-0.273, 5.677, 20.145], [-6.968, 6.945, 20.138], [-9.594, 12.35, 20.148], [-6.28, 11.637, 20.148], [-0.922, 1.035, 20.099], [-1.619, 8.326, 20.142], [-2.29, 3.676, 20.1], [-4.96, 8.964, 20.156], [-7.578, 14.368, 20.101], [-8.294, 9.642, 20.146], [1.084, 3.03, 20.101]]}}], "notes_on_the_results": {"notes": ["in cells 1, 2, 3 and 4 the two interfaces together are rich in the semiconductor's anions, as the search could choose among a face's endings and add atoms; a real contact with fewer to draw on could have another barrier", "at electron barriers under 0.22 eV the Fermi level is inside r²SCAN's own conduction band, whose electrons may hold the barrier up", "in 3 of its 4 cells the two crystals have mixed, so the interface isn't abrupt: the barrier there is that of the mixed layer found, and not of the contact's own crystal and face, and the interface energy includes the heat of that reaction, as far as this thin cell and short search let it go", "the search could add or remove atoms at the chemical potentials given, as if from a reservoir, and the interface energy includes what that gained; had the two crystals been their only source, with pure elements left over, the same cells would give 1.49 J/m², or less if those elements reacted in turn", "the calculated gap is 0.2 to 0.4 eV narrower than the measured one"]}, "run_times": ["structure search with the learned potential PET-MAD, 4 runs (159 to 175 atoms): 521 to 782 s each on 16 vCPUs (AMD EPYC, Intel Xeon).", "r²SCAN relaxation in our DFT code, 4 runs (159 to 175 atoms): 413 to 834 s each on 16 vCPUs (AMD EPYC).", "r²SCAN single point in our DFT code (159 atoms): 1,122 s on 60 vCPUs (Intel Xeon).", "r²SCAN single point in our DFT code, 3 runs (167 to 175 atoms): 139 to 282 s each on 60 vCPUs (AMD EPYC, Intel Xeon)."]}